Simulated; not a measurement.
{"step": "Al(CH3CH(CH2)CH3)(acac)* → Al(CH3CH(CH2)CH3)* + acac*", "abbreviations": {"CH3CH(CH2)CH3": "isobutyl, C4H9", "acac": "acetylacetonate, C5H7O2"}, "face": "RhAl(110)", "about": "Part of a network of reactions for the thermal atomic layer deposition of RhAl on itself. The slab was cut from the crystal at rev-vdW-DF2's lattice (a = 2.990 Å), and is 6.4 Å thick, with its lowest 50% of atoms held and Al and Rh outermost. In rev-vdW-DF2 it had the lowest surface energy of 8 endings of 5 low-index faces that aren't polar, each in its smallest cell, at chemical potentials midway between those of the film's equilibria with its two neighbouring solids. In rev-vdW-DF2's tests of this slab with Cl, CO and an adatom, a finer k-mesh than the energies' moved an energy of adsorption by up to 0.04 eV (2.3%), a wider cell (where the site was the same) by 0.009 eV (0.5%), and more held layers by 0.06 eV (3.7%), where the percentages are of those energies' mean size.", "method": "Plane-wave PAW DFT in our DFT code. rev-vdW-DF2 made the structures and vibrations, from starts that learned potentials proposed, and r²SCAN+rVV10, optB88-vdW and RPBE are single points on those structures. optB88-vdW is close kin to rev-vdW-DF2, so their agreement shows little, and RPBE has no dispersion, so it binds large fragments too weakly. A star marks what is adsorbed. Each fragment is alone in its cell on a clean face, where a film that grows is crowded and rough. Energies are electronic, with no zero-point energy unless they say so. The slab is Al56Rh56, with its lowest 56 atoms held, in a cell of 1.77 nm² by 27.5 Å, with a dipole correction. Its k-mesh is 2×2 shifted for structures and 2×2 shifted for energies, which are extrapolated from a Gaussian smearing of 0.2 eV. Each energy had a search for lower electronic states. rev-vdW-DF2's also tested for a magnet, and the other methods have spin only where it found one. Wavenumbers are with the slab held still, so by the reduced mass the stretch of a bond to one of its atoms is too low, by up to about half where that atom is much the lighter. Reactants and products are each at their lowest found, and apart, from runs that aren't among those timed here. Atoms count as bonded within 1.22 times the sum of their covalent radii plus 0.1 Å, and hollows of different stacking aren't told apart.", "search": "The learned potential PET-MAD began 32 scans, and refined the lowest, which it also tried at 24 other places. Another learned potential climbed from 32 copies of the lowest tops. DFT tried 3 of the lowest paths, and a lower one may exist. Moves between sites and conformers are taken to be faster than the step. One calculator jumped between all these structures, which is the likely cause of any warning on its trajectory's energy.", "known_errors": ["Against 15 barriers of small molecules on Ru, Rh, Ir and NiAl, derived from measurements (three are those of functionals that match molecular beams, one of them RPBE), the mean absolute error was 0.41 eV (46% of the mean size) in rev-vdW-DF2, 0.50 (55%) in r²SCAN+rVV10, 0.35 (39%) in optB88-vdW and 0.16 (18%) in RPBE. On average rev-vdW-DF2 put the 7 from the gas 0.56 eV (77%) too low, the 5 splittings on the surface 0.29 eV (31%) too low and the 3 recombinations 0.28 eV (22%) too high. In rev-vdW-DF2, 29 differences between them of over 0.2 eV (0.87 on average) were 58% off, and 86% had the right sign. So rev-vdW-DF2 missed our pass mark (0.2 eV and 25%, with differences under 50% off and 85% right in sign). RPBE met it. Trends between faces are barely tested. No measured case had a halogen, a precursor or a large ligand, or was on Mo or a silicide.", "In all 26 whole reactions that were checked against tabulated enthalpies (of metal halides, carbonyls and RuO₄), all four methods put the way from the gaseous precursor to the film too far uphill, by a mean 1.6 to 1.9 eV a molecule (47% to 57% of the mean size). Their spread doesn't show this error, and how it's shared among the steps is unknown.", "A random 162 steps were searched again on PET-MAD alone, about three times as hard and from another seed. In rev-vdW-DF2 its top was over 0.1 eV lower (about 14% of a typical barrier) in 24, and that much higher in 11. Only 10 of the lower ones were converged saddles that lead to the products, and those were at most 0.5 eV lower.", "As a test of the program alone, VASP made r²SCAN+rVV10 single points on the same structures for 1099 steps of smaller fragments without spin. Its barriers differed from our DFT code's by a mean 0.004 eV (0.6% of their mean size), and by at most 0.03."], "outcome": "In DFT a rough band between a minimum of the reactants and one of the products showed no saddle above both, so the top is the highest minimum on it.", "top_above_the_reactants_eV": {"rev-vdW-DF2": 1.27, "r²SCAN+rVV10": 1.36, "optB88-vdW": 1.34, "RPBE": 1.27, "range": "0.09 eV, 7% of their mean size (0.09 eV without RPBE)"}, "reaction_energy_eV": {"rev-vdW-DF2": 0.91, "r²SCAN+rVV10": 0.98, "optB88-vdW": 0.97, "RPBE": 0.55, "range": "0.43 eV, 50% of their mean size (0.07 eV without RPBE)", "signs": "agree"}, "rates": {"about": "By transition-state theory, at kT/h over the highest in free energy of the top and the two sides, with no tunnelling, diffusion or count of equivalent paths. Where two fragments meet, a constant is per site, and is to be multiplied by both coverages. The adsorbate's atoms vibrate harmonically on a rigid slab, with imaginary modes and those under 50 cm⁻¹ raised to that, which understates the entropy of what is loosely bound.", "°C": [200, 300, 400], "forward": {"rev-vdW-DF2_zero_point_change_to_the_top_eV": -0.02, "rev-vdW-DF2_prefactor_over_the_top_at_300_°C_per_s": "9.3e+13", "log10_rate_constant_per_s": {"rev-vdW-DF2": [0.4, 2.9, 4.7], "r²SCAN+rVV10": [-0.5, 2.2, 4.0], "optB88-vdW": [-0.3, 2.3, 4.2], "RPBE": [0.4, 2.9, 4.7], "range": [0.9, 0.7, 0.7], "range_without_RPBE": [0.9, 0.7, 0.7]}}, "backward": {"rev-vdW-DF2_zero_point_change_to_the_top_eV": 0.0, "rev-vdW-DF2_prefactor_over_the_top_at_300_°C_per_s": "4.4e+12", "log10_rate_constant_per_s": {"rev-vdW-DF2": [8.7, 9.4, 10.0], "r²SCAN+rVV10": [8.6, 9.4, 9.9], "optB88-vdW": [8.7, 9.4, 10.0], "RPBE": [4.9, 6.3, 7.3], "range": [3.8, 3.1, 2.7], "range_without_RPBE": [0.1, 0.0, 0.1]}}}, "in_rev-vdW-DF2": {"apart": {"Al(CH3CH(CH2)CH3)(acac)*": "Al to 2 Al and 1 Rh; C to 1 Rh (×3); O to 1 Al (×2)", "Al(CH3CH(CH2)CH3)*": "Al to 2 Al and 2 Rh", "acac*": "O to 1 Al; C to 1 Rh (×2); O to 1 Al and 1 Rh"}, "along_the_path": {"before": {"eV_against_the_top_on_the_structures_mesh": -1.17, "parting_Al1–O20_Å": 1.88, "bonded": "Al to 2 Al and 1 Rh; C to 1 Rh (×2); O to 1 Al (×2); C to 1 Al and 1 Rh"}, "top": {"eV_against_the_top_on_the_structures_mesh": 0.0, "parting_Al1–O20_Å": 3.14, "bonded": "Al to 2 Al and 2 Rh; C to 1 Rh (×3); O to 2 Al; O to 1 Al and 1 Rh"}, "after": {"eV_against_the_top_on_the_structures_mesh": 0.0, "parting_Al1–O20_Å": 3.14, "bonded": "Al to 2 Al and 2 Rh; C to 1 Rh (×3); O to 2 Al; O to 1 Al and 1 Rh"}}, "at_the_top": {"bonds_to_the_slab_Å": {"Al1–Rh(s)": [2.46, 2.49], "Al1–Al(s)": [2.79, 2.85], "C19–Rh(s)": [2.17], "O20–Al(s)": [1.94, 2.18], "C21–Rh(s)": [2.26], "C23–Rh(s)": [2.25], "O28–Al(s)": [1.94], "O28–Rh(s)": [2.24]}, "own_bonds_Å": {"Al1–C2": 1.98, "C2–C5": 1.54, "C5–C7": 1.53, "C5–C11": 1.53, "C15–C19": 1.51, "C19–O20": 1.4, "C19–C21": 1.43, "C21–C23": 1.46, "C23–C24": 1.5, "C23–O28": 1.35}, "bader_charge_e": -0.49, "bader_charges_e": {"Al1": 1.73, "C2": -0.69, "C5": 0.09, "C7": 0.02, "C11": 0.02, "C15": 0.03, "C19": 0.42, "O20": -1.35, "C21": -0.1, "C23": 0.52, "C24": 0.03, "O28": -1.25}, "work_function_eV": {"clean": 5.02, "with_it": 4.29}, "d_band_centre_of_the_bonded_atoms_when_clean_eV": -1.62, "largest_move_of_a_slab_atom_Å": 0.36, "wavenumbers_cm-1": "38 53 65 77 86 98 118 143 150 174 185 199 237 240 242 248 252 261 278 284 341 342 364 384 397 444 488 493 567 586 626 634 790 801 843 886 901 942 943 948 990 995 996 1002 1004 1088 1156 1161 1182 1183 1254 1263 1290 1318 1347 1349 1351 1365 1386 1397 1407 1417 1421 1431 1435 1440 1447 1455 2833 2876 2895 2916 2920 2929 2932 2937 2981 2994 2994 2998 2999 3017 3032 3048", "structure_Å": "Al1 0.00 0.00 1.85; C2 -0.26 0.30 3.79; H3 -0.32 1.40 3.88; H4 -1.27 -0.08 4.03; C5 0.78 -0.26 4.78; H6 0.50 0.09 5.79; C7 2.18 0.28 4.48; H8 2.20 1.38 4.49; H9 2.53 -0.05 3.49; H10 2.91 -0.08 5.23; C11 0.76 -1.79 4.80; H12 1.46 -2.18 5.55; H13 -0.25 -2.17 5.03; H14 1.05 -2.19 3.82; C15 -0.06 -5.27 2.75; H16 0.52 -6.17 3.00; H17 -0.38 -4.77 3.68; H18 -0.98 -5.60 2.22; C19 0.75 -4.30 1.93; O20 0.07 -3.13 1.58; C21 2.17 -4.30 2.06; H22 2.59 -5.16 2.59; C23 3.06 -3.14 2.00; C24 4.14 -3.01 3.04; H25 4.83 -2.20 2.78; H26 4.71 -3.95 3.13; H27 3.68 -2.79 4.02; O28 2.57 -1.98 1.53; Al(s) -1.16 1.62 -0.11; Al(s) 1.21 -1.94 0.15; Rh(s) 1.30 0.68 -0.13; Rh(s) -1.14 -0.91 -0.16; Rh(s) 1.51 -4.79 -0.05; Al(s) -1.14 -3.53 0.11; Rh(s) 3.78 -2.90 -0.11"}}, "notes": ["Whatever has over nine atoms other than H is in a wider cell than the rest. Each energy is taken against its own cell's clean slab.", "Another path has a saddle in rev-vdW-DF2, at +0.24 eV from this top."], "run_times": ["a search for a fragment's poses with the learned potential PET-MAD (140 atoms): 2,194 s on 16 vCPUs (Intel Xeon).", "a search for a step's saddles with the learned potential PET-MAD (140 atoms): 2,398 s on 16 vCPUs (AMD EPYC).", "rev-vdW-DF2 search for a saddle and its ends in our DFT code, with the learned potential PET-MAD choosing the steps, 2 runs (140 atoms): 492 to 3,850 s each on 16 vCPUs (AMD EPYC).", "rev-vdW-DF2 relaxation of a slab in our DFT code (112 atoms): 67 s on 16 vCPUs (AMD EPYC).", "rev-vdW-DF2 single point on a slab in our DFT code, with a search for lower electronic states, 3 runs (112 to 140 atoms): 45 to 396 s each on 16 vCPUs (AMD EPYC).", "r²SCAN+rVV10 single point on a slab in our DFT code, with a search for lower electronic states, 2 runs (112 to 140 atoms): 139 to 298 s each on 16 vCPUs (AMD EPYC, Intel Xeon).", "optB88-vdW single point on a slab in our DFT code, with a search for lower electronic states, 2 runs (112 to 140 atoms): 38 to 71 s each on 16 vCPUs (AMD EPYC).", "RPBE single point on a slab in our DFT code, with a search for lower electronic states, 2 runs (112 to 140 atoms): 48 to 61 s each on 16 vCPUs (AMD EPYC).", "searches for saddles and their ends with a learned potential, and not DFT (140 atoms): 28 s on one shared H100.", "rev-vdW-DF2 force constants of an adsorbate by finite differences in our DFT code, 5 runs (140 atoms): 1,052 to 1,460 s each on 16 vCPUs (AMD EPYC)."]}